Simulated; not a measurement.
{"series": "A molecule breaks one of a surface atom's bonds (the etchant: HF; the proton's relay: NH₃; the surface: β-Si₃N₄(0001) with 6.0 NH₂ and 6.0 NH per nm²; the site: 1; the bond: to *NH (a back bond); the atom's bonds to the solid: 3)", "what_changes": "the atom's end groups", "about": "These values are gathered from the members' own records, and the series may have further members that aren't given here. A pair of members is compared in the methods that have both. The methods disagree on it if two put it in opposite orders, each by more than any stated margin, and it's otherwise too close to tell if one is within that margin. Signs are counted likewise. A percentage is null where the mean size is within the margin. Agreement between methods doesn't show that they're right.", "quantities": [{"quantity": "the barrier from the lowest earlier minimum on the surface to the saddle, in eV"}, {"quantity": "the largest rise on the whole way from the reactants to the products, any desorption included, in eV"}, {"quantity": "the saddle's energy from the gas, in eV"}, {"quantity": "the adsorption energy, in eV", "methods_and_checks": ["Plane-wave PAW DFT on slabs in the DFT code, with no zero-point terms. A learned potential proposed the structures, r²SCAN+rVV10 converged them, and any other method is a single point on those. Where 17 saddles from the same search were set against experiments, mostly for small molecules on silicon and metals, r²SCAN+rVV10's energy from the gas was off by 0.38 eV on average (70% of their mean size), and too low in 16. Against seven measured activation energies of eliminations from silanes, halodisilanes and germanes in the gas, r²SCAN+rVV10 with zero-point terms was off by 0.18 eV on average (8%), and missed our mark on the changes between like reactions (0.28 eV off, or about 100% of their mean size). On those molecules ωB97M-V (7%) and CCSD(T) (5%) met our marks. The highest step of one atom's removal didn't predict the measured activation energies of eight whole etches of Si and SiO₂, and missed our mark. Three of those, all by halogens or their atoms, had a stage for which no path to a stable product was found, and the other five were off by 0.8 eV on average (about 80%). RPBE has no dispersion term, so can put a state that dispersion binds, as it does a large adsorbed molecule, far too high. The methods' agreement is therefore also counted without it. A value “on a cluster” is a hybrid's on the slab, corrected to the named method on a cluster that is cut from it, and so isn't independent of that hybrid's."], "agreement": {"margin": 0.03, "all methods but CCSD(T) on a cluster and RPBE": {"on_each_pair's_order": {"agree": 0, "disagree": 0, "too_close_to_tell": 1}}, "all methods": {"on_each_pair's_order": {"agree": 0, "disagree": 1}}, "HSE06-D3(BJ) against r²SCAN+rVV10": {"on_each_pair's_order": {"agree": 0, "disagree": 0, "too_close_to_tell": 1}, "mean_difference": 0.06, "mean_absolute_difference_as_percent_of_the_mean_size": 4.7}, "rev-vdW-DF2 against r²SCAN+rVV10": {"on_each_pair's_order": {"agree": 0, "disagree": 0, "too_close_to_tell": 1}, "mean_difference": 0.1, "mean_absolute_difference_as_percent_of_the_mean_size": 7.9}, "ωB97M-V against r²SCAN+rVV10": {"on_each_pair's_order": {"agree": 0, "disagree": 0, "too_close_to_tell": 1}, "mean_difference": 0.145, "mean_absolute_difference_as_percent_of_the_mean_size": 11.5}, "CCSD(T) on a cluster against r²SCAN+rVV10": {"on_each_pair's_order": {"agree": 0, "disagree": 0, "too_close_to_tell": 1}, "mean_difference": 0.18, "mean_absolute_difference_as_percent_of_the_mean_size": 14.2}, "RPBE against r²SCAN+rVV10": {"on_each_pair's_order": {"agree": 0, "disagree": 0, "too_close_to_tell": 1}, "mean_difference": 0.685, "mean_absolute_difference_as_percent_of_the_mean_size": 54.2}}}, {"quantity": "the reaction energy, in eV", "methods_and_checks": ["Plane-wave PAW DFT on slabs in the DFT code, with no zero-point terms. A learned potential proposed the structures, r²SCAN+rVV10 converged them, and any other method is a single point on those. Where 17 saddles from the same search were set against experiments, mostly for small molecules on silicon and metals, r²SCAN+rVV10's energy from the gas was off by 0.38 eV on average (70% of their mean size), and too low in 16. Against seven measured activation energies of eliminations from silanes, halodisilanes and germanes in the gas, r²SCAN+rVV10 with zero-point terms was off by 0.18 eV on average (8%), and missed our mark on the changes between like reactions (0.28 eV off, or about 100% of their mean size). On those molecules ωB97M-V (7%) and CCSD(T) (5%) met our marks. The highest step of one atom's removal didn't predict the measured activation energies of eight whole etches of Si and SiO₂, and missed our mark. Three of those, all by halogens or their atoms, had a stage for which no path to a stable product was found, and the other five were off by 0.8 eV on average (about 80%). RPBE has no dispersion term, so can put a state that dispersion binds, as it does a large adsorbed molecule, far too high. The methods' agreement is therefore also counted without it. A value “on a cluster” is a hybrid's on the slab, corrected to the named method on a cluster that is cut from it, and so isn't independent of that hybrid's."], "agreement": {"margin": 0.03, "all methods but CCSD(T) on a cluster and RPBE": {"on_each_pair's_order": {"agree": 1, "disagree": 0}}, "all methods": {"on_each_pair's_order": {"agree": 1, "disagree": 0}}, "HSE06-D3(BJ) against r²SCAN+rVV10": {"on_each_pair's_order": {"agree": 1, "disagree": 0}, "mean_difference": 0.165, "mean_absolute_difference_as_percent_of_the_mean_size": 122.2}, "rev-vdW-DF2 against r²SCAN+rVV10": {"on_each_pair's_order": {"agree": 1, "disagree": 0}, "mean_difference": 0.105, "mean_absolute_difference_as_percent_of_the_mean_size": 77.8}, "ωB97M-V against r²SCAN+rVV10": {"on_each_pair's_order": {"agree": 1, "disagree": 0}, "mean_difference": 0.14, "mean_absolute_difference_as_percent_of_the_mean_size": 103.7}, "CCSD(T) on a cluster against r²SCAN+rVV10": {"on_each_pair's_order": {"agree": 1, "disagree": 0}, "mean_difference": 0.195, "mean_absolute_difference_as_percent_of_the_mean_size": 144.4}, "RPBE against r²SCAN+rVV10": {"on_each_pair's_order": {"agree": 1, "disagree": 0}, "mean_difference": 0.64, "mean_absolute_difference_as_percent_of_the_mean_size": 474.1}}}]}